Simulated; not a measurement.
{"property": "segregation of a dopant, solute or vacancy to a planar fault", "host": "Cu", "host_structure": "fcc", "fault": "extrinsic stacking fault on (1 1 1)", "guest": "Sb on a site of Cu", "series": ["Guests on sites of Cu at the extrinsic stacking fault on (1 1 1) in fcc Cu"], "definition": "A segregation energy is that of the cell with the guest at a site, less that with it at the reference, 12.4 Å from the fault's middle. A negative one means that the fault binds the guest.", "method": "r²SCAN, with plane waves and PAW, in a fixed periodic cell of 156 sites, in which the faults lie 27 Å apart and the guest 8.8 Å from its images. The learned potential PET-MAD, which knows no charge, relaxed 15 starts, with the guest or its neighbours pushed off each site. r²SCAN relaxed every atom, from each ideal site, keeping each start's symmetry. The plane waves faded out smoothly about a cutoff of 450 eV, with Gaussian smearing of 0.2 eV, and energies are taken to zero width. It was relaxed on 4×4×1 k-points, and its energy is on 7×7×2. The DFT code's search for lower electronic states ran on each final structure, on the coarser mesh, and included magnetic ones. PBEsol and RPBE repeated the main sites as single points on r²SCAN's structures, at 360 and 360 eV. The structures were scaled by 0.997 for PBEsol and 1.027 for RPBE, which brings the pure host to that functional's own volume. There is no spin–orbit coupling, and no vibration or temperature. Neighbours are listed out to 3.08 Å, or to 1.22 times the nearest one's distance if that is more.", "known_errors": "No segregation energy has been checked directly. The changes that they imply in an intrinsic fault's energy missed their check against four measured alloys of Cu and Ag, with 5 to 10% of solute: all fell, as measured, but the median error was 75% (8 mJ/m²), and the three of Cu fell too far. Wider or longer cells, or denser k-meshes, moved the energies of ten substitutional solutes in nonmagnetic elemental metals by 0.005 eV (5%) on average, and at most by 0.02. Larger cells weren't tried in compounds. A search with three times the starts and no symmetry changed one of 13 cases drawn at random, none of them an interstitial, by over 0.01 eV. That was Ni in TiN, by 0.06, which can leave its site in several directions. A metal's expansion is an estimate, corrected by the finer mesh's stress and a guessed stiffness, and can differ by 0.05 Å from its relaxed structure's.", "segregation_energy_on_the_site_nearest_the_fault's_middle_eV": {"r2SCAN": -0.137, "PBEsol": -0.145, "RPBE": -0.101}, "agreement": "The methods agree on the sign. They span 0.044, or 34% of their mean size.", "sites": [{"height_ang": 0.0, "segregation_energy_eV": {"r2SCAN": -0.137, "PBEsol": -0.145, "RPBE": -0.101}, "r2SCAN": {"without_the_guest": {"stacking": "cubic", "neighbours_ang": "12 Cu at 2.529", "bader_charge_e": 0.0}, "neighbours_ang": "6 Cu at 2.606, 6 Cu at 2.631", "move_off_the_site_ang": 0.0, "bader_charge_e": 0.08, "segregation_on_the_coarser_mesh_eV": -0.121}}, {"height_ang": -2.07, "segregation_energy_eV": {"r2SCAN": -0.098, "PBEsol": -0.1, "RPBE": -0.074}, "r2SCAN": {"without_the_guest": {"stacking": "hexagonal", "neighbours_ang": "12 Cu at 2.530", "bader_charge_e": 0.0}, "neighbours_ang": "6 Cu at 2.607, 6 Cu at 2.631", "move_off_the_site_ang": 0.0, "bader_charge_e": 0.08, "segregation_on_the_coarser_mesh_eV": -0.078}}, {"height_ang": -4.14, "segregation_energy_eV": {"r2SCAN": -0.074}, "r2SCAN": {"without_the_guest": {"stacking": "cubic", "neighbours_ang": "9 Cu at 2.528, 3 Cu at 2.532", "bader_charge_e": 0.0}, "neighbours_ang": "6 Cu at 2.607, 6 Cu at 2.632", "move_off_the_site_ang": 0.0, "bader_charge_e": 0.08, "segregation_on_the_coarser_mesh_eV": -0.06}}, {"height_ang": -10.33, "segregation_energy_eV": {"r2SCAN": 0.0}, "r2SCAN": {"without_the_guest": {"stacking": "cubic", "neighbours_ang": "12 Cu at 2.528", "bader_charge_e": 0.0}, "neighbours_ang": "6 Cu at 2.607, 6 Cu at 2.633", "move_off_the_site_ang": 0.0, "bader_charge_e": 0.08, "segregation_on_the_coarser_mesh_eV": 0.001}}, {"height_ang": -12.39, "role": "the reference", "stands_at_eV": 0.0, "r2SCAN": {"without_the_guest": {"stacking": "cubic", "neighbours_ang": "12 Cu at 2.528", "bader_charge_e": 0.0}, "neighbours_ang": "6 Cu at 2.607, 6 Cu at 2.633", "move_off_the_site_ang": 0.0, "bader_charge_e": 0.08}}], "change_in_the_fault's_energy_for_each_percent_of_those_sites_mJ_per_m2": {"about": "It's an estimate for dilute guests spread at random, with no segregation. One part sums the energies on the 5 atomic planes of Cu nearest the fault, and is uncertain by about 0.7, from the reference alone. The other is from the fault's own stress, as each per cent changes the lattice by +0.338%, taken as alike along all axes.", "r2SCAN": -12.9, "its_parts": {"from_the_sites": -13.9, "from_the_lattice": 1.1}}, "relaxation_volume_at_the_reference_from_the_cell's_pressure_r2SCAN_ang3": 11.6, "clean_fault_r2SCAN": {"energy_mJ_per_m2": 52.7, "expansion_along_the_normal_ang": 0.01, "volume_for_each_site_ang3": 11.43}, "perfect_crystal_r2SCAN": {"space_group": "Fm-3m (225)", "unstrained_cell_to_which_the_indices_refer": {"a_ang": 3.576, "b_ang": 3.576, "c_ang": 3.576, "alpha": 90.0, "beta": 90.0, "gamma": 90.0}, "bulk_modulus_at_fixed_shape_and_sites_GPa": 162}, "structures_r2SCAN": {"about": "The atoms are those nearest the guest, in Å from it, with z along the fault's normal.", "cell_ang": [[7.585, -4.379, 0.0], [0.0, 8.759, 0.0], [0.0, 0.0, 26.848]], "at_a_height_of_0.0_ang": ["Sb 0.000 0.000 0.000", "Cu 1.303 2.257 0.000", "Cu 2.606 0.000 0.000", "Cu -1.303 -2.257 0.000", "Cu 1.303 -2.257 0.000", "Cu -2.606 0.000 0.000", "Cu -1.303 2.257 0.000", "Cu -1.305 -0.754 -2.156", "Cu 0.000 1.507 -2.156", "Cu -1.305 0.754 2.156", "Cu 1.305 -0.754 -2.156", "Cu 0.000 -1.507 2.156", "Cu 1.305 0.754 2.156", "Cu -2.536 -1.464 2.099", "Cu 2.536 1.464 -2.099", "Cu 2.536 -1.464 2.099", "Cu 0.000 -2.928 -2.099", "Cu 0.000 2.928 2.099", "Cu -2.536 1.464 -2.099", "Cu 0.000 0.000 -4.178", "Cu 0.000 0.000 4.178", "Cu 3.793 2.190 0.000", "Cu 0.000 4.379 0.000", "Cu 3.793 -2.190 0.000", "Cu -1.266 3.663 -2.090", "Cu -2.540 2.928 2.090", "Cu 2.540 -2.928 -2.090", "Cu 1.266 -3.663 2.090"], "at_the_reference": ["Sb 0.000 0.000 0.000", "Cu 1.303 2.258 0.000", "Cu 2.607 0.000 0.000", "Cu -1.304 -2.258 0.000", "Cu 1.304 -2.258 0.000", "Cu -2.607 0.000 0.000", "Cu -1.303 2.258 0.000", "Cu 1.306 0.754 -2.158", "Cu -1.306 -0.754 2.158", "Cu 1.306 -0.754 2.158", "Cu 0.000 -1.508 -2.158", "Cu 0.000 1.508 2.158", "Cu -1.306 0.754 -2.158", "Cu 2.533 1.463 2.096", "Cu -2.533 -1.463 -2.096", "Cu 0.000 -2.925 2.096", "Cu 2.533 -1.463 -2.096", "Cu -2.533 1.463 2.096", "Cu 0.000 2.925 -2.096", "Cu 3.792 2.190 0.000", "Cu 0.000 -4.379 0.000", "Cu -3.792 2.190 0.000", "Cu 2.542 -2.927 2.087", "Cu 1.264 -3.665 -2.087", "Cu -1.264 3.665 2.087", "Cu -2.542 2.927 -2.087", "Cu 1.265 0.731 4.179", "Cu -1.265 -0.731 -4.179", "Cu 0.000 -1.461 4.179", "Cu 1.265 -0.731 -4.179"]}, "run_times": ["r²SCAN relaxation of the perfect crystal, in the DFT code (1 atoms): 12 s on 8 vCPUs (AMD EPYC).", "r²SCAN relaxation of a fault, with single points of it and of the perfect crystal, in the DFT code (13 atoms): 270 s on 16 vCPUs (AMD EPYC).", "a search of a guest's sites and forms on the learned potential PET-MAD (156 atoms): 92 s on 16 vCPUs (AMD EPYC).", "r²SCAN runs of the wide cell without a guest, in the DFT code, 2 runs (156 atoms): 169 to 492 s each on 16 vCPUs (Intel Xeon).", "r²SCAN relaxation and single point of a guest at one site, in the DFT code, 5 runs (156 atoms): 2,025 to 2,830 s each on 16 vCPUs (AMD EPYC 9755, Intel Xeon, Intel Xeon 6975P-C).", "PBEsol search for the perfect crystal's volume, in the DFT code (1 atoms): 4 s on 8 vCPUs (AMD EPYC).", "PBEsol single points on r²SCAN's structures, in the DFT code, 3 runs (156 atoms): 523 to 1,480 s each on 16 vCPUs (AMD EPYC, Intel Xeon).", "RPBE search for the perfect crystal's volume, in the DFT code (1 atoms): 6 s on 8 vCPUs (AMD EPYC).", "RPBE single points on r²SCAN's structures, in the DFT code, 3 runs (156 atoms): 378 to 3,189 s each on 16 vCPUs (Intel Xeon, Intel Xeon 6975P-C)."]}